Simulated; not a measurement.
{"formula": "CH3N4NaO2", "space_group": "P2_1/c", "property": "band gap under pressure", "method": {"name": "r²SCAN+rVV10, from cells of slightly less and more volume with the shape and atoms relaxed, at 0 K", "program": "dft", "known_error": "In our tests of r²SCAN on nine mostly stiff crystals without moments, the gap's dE/d ln V was on average 1.0 eV from the measured one and its dE/dP 7 meV per GPa, though a soft crystal's error per GPa can be many times that."}, "notes": ["The remaining notes are on the crystal's structure and ground state.", "The gap in r²SCAN+rVV10 is typically 20 to 30% too narrow, by our tests."], "caution": "Some of these results are doubtful; see the notes after them.", "values": {"gap_slope_with_pressure_meV_per_GPa": -13.1, "gap_slope_with_log_volume_eV": 0.35, "least_direct_gap_slope_with_log_volume_eV": 0.39, "hydrostatic_bulk_modulus_GPa": 26.9}, "structure": {"cell": {"a": 3.433, "b": 15.153, "c": 8.569, "beta": 107.64}, "sites": [["Na", "4e", 0.1402, 0.0735, 0.3713], ["C", "4e", 0.0534, 0.6364, 0.8155], ["O", "4e", 0.2093, 0.581, 0.9263], ["O", "4e", 0.4753, 0.0487, 0.1744], ["N", "4e", 0.0975, 0.2364, 0.3163], ["N", "4e", 0.1268, 0.7251, 0.8225], ["N", "4e", 0.2243, 0.1224, 0.8333], ["N", "4e", 0.3043, 0.2013, 0.9068], ["H", "4e", 0.3264, 0.7392, 0.4176], ["H", "4e", 0.3611, 0.0718, 0.0644], ["H", "4e", 0.5333, 0.5137, 0.6586]], "relaxed_in": "r²SCAN+rVV10", "starting_structure": "a measured one from the Crystallography Open Database"}, "ground_state": {"method": "r²SCAN+rVV10", "program": "dft", "energy_above_hull_meV_per_atom": 175, "band_gap_eV": 4.21, "magnetic_order": "none"}, "notes_on_the_results": {"notes": ["With 2% less and more volume (steps of 0.02 in ln V), and the shape and atoms relaxed, the pressure changes by +0.57 and −0.51 GPa, which is a bulk modulus of 26.9 GPa. Each 1% of volume changes a by 0.62%, b by 0.22% and c by 0.31%, and the angles too.", "The r²SCAN+rVV10 gap changes by −6 meV when squeezed and by +8 meV when stretched, so dE/d ln V is 0.35 eV and dE/dP is −13.1 meV per GPa.", "The least direct gap changes by −7 meV when squeezed and by +9 meV when stretched, so its dE/d ln V is 0.39 eV and its dE/dP is −14.4 meV per GPa.", "A slope of under 1 eV in the volume is within the method's error, so even its sign is unsure.", "The remaining notes are on the crystal's structure and ground state.", "Its volume ends 5% smaller than in the measured structure from which it began."]}, "run_times": {"this_property": ["r²SCAN+rVV10 relaxation in a fixed cell, 7 runs (44 atoms, 96 k-points): from 26 s (4 steps) to 68 s (10 steps) on 16 vCPUs (AMD EPYC), summing to 5.5 min.", "r²SCAN+rVV10 single point with band energies, 3 runs (44 atoms, 20 k-points, bands at 60 k-points): 13 to 18 s each on 16 vCPUs (AMD EPYC), summing to 45 s.", "Together these used 1.7 vCPU-hours."]}}